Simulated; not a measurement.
{"formula": "BaBiO(BO3)", "space_group": "Pnma", "property": "elastic stiffness", "method": {"name": "r²SCAN, from the stresses under strains of about 1% with the atoms relaxed, at 0 K", "program": "dft", "known_error": "In our tests of r²SCAN on semiconductors and insulators without moments, the bulk modulus was typically 6% from the measured one (167 crystals), and the shear modulus 4%, mostly too high (57)."}, "notes": ["The constants are the independent ones, in Voigt's notation, with x along a and y in the plane of a and b.", "The first three moduli are a polycrystal's, as Hill's means of Reuss's and Voigt's bounds, and they give the sound speeds and the Debye temperature. The hydrostatic bulk modulus is a single crystal's, in the limit of zero pressure. The minimum conductivity is Cahill's estimate of what vibrations alone would carry in the same solid fully disordered, at high temperature, and isn't the crystal's.", "An elastically stable crystal can still have unstable vibrations.", "The values leave out spin–orbit coupling.", "The remaining notes are on the crystal's structure and ground state.", "With spin–orbit coupling a gap in r²SCAN is usually too narrow, so it needn't be nearer the real one than the gap without."], "structure": {"cell": {"a": 8.648, "b": 5.15, "c": 9.715}, "sites": [["Ba", "4c", 0.0069, 0.25, 0.184], ["Bi", "4c", 0.1936, 0.25, 0.562], ["B", "4c", 0.2987, 0.25, 0.9429], ["O", "4c", 0.311, 0.25, 0.0853], ["O", "4c", 0.4241, 0.25, 0.5839], ["O", "8d", 0.2066, 0.5141, 0.3771]], "relaxed_in": "r²SCAN", "starting_structure": "a calculated one from the Materials Project"}, "values": {"bulk_modulus_GPa": 54.0, "shear_modulus_GPa": 30.6, "young_modulus_GPa": 77.3, "poisson_ratio": 0.26, "elastically_stable": true, "elastic_constants_GPa": {"C11": 69.7, "C12": 21.3, "C13": 36.0, "C22": 193, "C23": 29.0, "C33": 81.6, "C44": 28.0, "C55": 28.2, "C66": 24.8}, "density_g_per_cm3": 6.46, "hydrostatic_bulk_modulus_GPa": 50.6, "bulk_modulus_bounds_GPa": [50.6, 57.4], "shear_modulus_bounds_GPa": [27.9, 33.4], "universal_anisotropy_index": 1.1, "bulk_over_shear_modulus": 1.76, "young_moduli_along_x_y_z_GPa": [53.4, 181, 61.3], "linear_compressibilities_along_x_y_z_per_TPa": [9.9, 3.07, 6.8], "longitudinal_sound_speed_km_per_s": 3.83, "transverse_sound_speed_km_per_s": 2.18, "mean_sound_speed_km_per_s": 2.42, "debye_temperature_K": 289, "minimum_lattice_thermal_conductivity_W_per_m_K": 0.73}, "ground_state": {"method": "r²SCAN", "program": "dft", "energy_above_hull_meV_per_atom": 0, "magnetic_order": "none"}, "notes_on_the_results": {"notes": ["The remaining notes are on the crystal's structure and ground state.", "Without spin–orbit coupling, a wide gap in r²SCAN of an oxide of Bi is typically within about 10% of the measured edge of absorption."]}, "run_times": {"this_property": ["r²SCAN relaxation in a fixed cell for the elastic constants, 7 runs (28 atoms, 54 k-points): from 15 s (4 steps) to 37 s (6 steps) on 16 vCPUs (AMD EPYC), summing to 3.4 min."]}}